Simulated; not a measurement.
{"formula": "Sc2Ru5InB2", "space_group": "P4/mbm", "property": "relaxed structure and formation energy", "method": {"name": "r²SCAN", "program": "dft", "known_error": "On alloys and other crystals with few anions or none in our tests, it missed measured formation enthalpies by 0.05 eV per atom and volumes by 1.5% on average. Its competing phases and elements may have used any of our builds. Put on one zero, their energies agreed within 0.13 meV per atom in nine of ten, but about one magnetic run in fifty ended in another state."}, "notes": ["A learned potential took the relaxation's first steps, and DFT finished it. No distortion of lower symmetry was looked for, except any that an order of spins or orbitals brings, so the crystal may be unstable against one.", "The hull is built from a list of measured and predicted phases of these elements, in the same method. Most of those were relaxed by a learned potential and then loosely by DFT, which in a few left the potential's cell as it was.", "In our tests the cohesive energies of 22 transition metals missed by 0.4 eV per atom on average, and a compound carries its elements' errors in proportion.", "The states at the Fermi level are averaged over about 0.1 eV.", "A label such as Ru1 counts that element's sites, in the structure's order.", "Our list of phases has no other structure of this formula, so none was compared."], "caution": "Some of these results are doubtful; see the notes after them.", "values": {"formation_energy_eV_per_atom": -0.501, "energy_above_hull_meV_per_atom": 28, "cohesive_energy_eV_per_atom": 5.93, "band_gap_eV": 0.0, "states_at_fermi_level_per_eV_per_atom": 0.78, "unenhanced_sommerfeld_coefficient_mJ_per_K2_per_mol_of_atoms": 1.84, "density_g_per_cm3": 8.8, "volume_Å3_per_atom": 13.8, "magnetic_order": "none", "dimensions_of_bonding": 3, "is_polar": false, "nearest_neighbours_Å": {"Ru–B": 2.17, "Ru–In": 2.71, "Sc–B": 2.71}, "neighbours": {"Sc": "3 B (1 at 2.71 and 2 at 2.88 Å), 10 Ru (2 at 2.81, 4 at 2.89 and 4 at 2.96 Å) and 2 Sc at 3.06 Å", "Ru1": "4 B at 2.25 Å, 6 Ru (4 at 2.71 and 2 at 3.06 Å) and 4 Sc at 2.81 Å", "Ru2": "2 B at 2.17 Å (90° apart), 2 In at 2.71 Å, 6 Ru at 2.71 to 3.16 Å and 4 Sc (2 at 2.89 and 2 at 2.96 Å)", "In": "8 Ru at 2.71 Å and 2 In at 3.06 Å", "B": "6 Ru (4 at 2.17 and 2 at 2.25 Å) and 3 Sc (1 at 2.71 and 2 at 2.88 Å)"}, "shortest_distances_of_other_pairs_Å": {"Sc–In": 3.5}, "lowest_mixture_of_other_formulas": [{"formula": "Sc2Ru5B4", "space_group": "Pbam", "share_of_atoms": 0.55, "formation_energy_eV_per_atom": -0.683, "structure_is_from": "the Materials Project"}, {"formula": "ScRu2", "space_group": "P6_3/mmc", "share_of_atoms": 0.3, "formation_energy_eV_per_atom": -0.404, "structure_is_from": "the Materials Project"}, {"formula": "RuIn3", "space_group": "P4_2/mnm", "share_of_atoms": 0.133, "formation_energy_eV_per_atom": -0.243, "structure_is_from": "the Materials Project"}, {"formula": "Ru", "share_of_atoms": 0.017}], "energy_above_that_mixture_meV_per_atom": 28}, "structure": {"cell": {"a": 9.502, "c": 3.058}, "sites": [["Sc", "4g", 0.1756, 0.6756, 0], ["Ru", "2c", 0, 0.5, 0.5], ["Ru", "8j", 0.0709, 0.2241, 0.5], ["In", "2a", 0, 0, 0], ["B", "4g", 0.377, 0.877, 0]], "relaxed_in": "r²SCAN", "before_relaxation": {"source": "a calculated one from the Alexandria database", "space_group": "P4/mbm", "cell": {"a": 9.58, "c": 3.082}, "sites": [["Sc", "4g", 0.1766, 0.6766, 0], ["Ru", "2c", 0, 0.5, 0.5], ["Ru", "8j", 0.0707, 0.225, 0.5], ["In", "2a", 0, 0, 0], ["B", "4g", 0.3764, 0.8764, 0]]}}, "notes_on_the_results": {"notes": ["In a separate calculation of its elastic constants at 0 K, a strain lowered the structure's energy, so it came out mechanically unstable. These values are for it undistorted.", "The formation energy is relative to hcp Sc (ferromagnetic in r²SCAN, unlike the real metal; the moments lower that metal by about 40 meV per Sc atom), hcp Ru, tetragonal In and α-rhombohedral B.", "No lower state came from starting with parallel or opposed spins."]}, "run_times": {"relaxation_and_ground_state": ["The learned potential PET-MAD, first guess at the structure, which DFT may not use (20 atoms): 10 s on 4 vCPUs (AMD EPYC).", "r²SCAN single point, 7 runs (20 atoms): from 25 s (112 k-points, light settings) to 58 s (112 k-points, spin-polarised, light settings) on 4 vCPUs (Intel Xeon), summing to 5.2 min.", "r²SCAN single point, 6 runs: from 7 s (20 atoms, 112 k-points, spin-polarised, light settings) to 32 s (40 atoms, 72 k-points, spin-polarised, light settings) on 16 vCPUs, summing to 2.2 min.", "r²SCAN relaxation, 2 runs (20 atoms): 20 s (144 k-points, 5 steps) and 20 s (324 k-points, 3 steps) on 16 vCPUs (Intel Xeon).", "r²SCAN single point with band energies (20 atoms, 144 k-points, bands at 114 k-points): 19 s on 16 vCPUs (Intel Xeon).", "Together these used 72 vCPU-minutes."]}}